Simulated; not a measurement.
{"formula": "BaSrPtGe", "space_group": "R3m", "property": "orbital make-up of the electronic states", "method": {"name": "r²SCAN+rVV10, with Löwdin's projections of the states", "program": "our DFT code", "known_error": "In our tests on 61 crystals, our DFT code and VASP agreed within 0.05 eV on a centre and 1 point on a share nine times in ten, but another choice of orbitals often changes a share by 10 to 60% of itself, and typically moves a centre by 0.1 eV, or by 0.3 for an early metal's d and 0.7 for a metal's p."}, "notes": ["Our DFT code projects the states on free atoms' orbitals, made orthogonal by Löwdin's method, and our own script averages over energy, so counts and shares are approximate.", "A shell's centre is the mean energy of the middle 80% of its filled states, over all its element's atoms, and its marks are the means around their 10% and 90% points. Its count includes its share of the bonds, so a formally empty shell has one too.", "Energies are from the Fermi level, and states are counted down to −12 eV, or −17 for Ba 5p, Ge 4s and Ge 4p. A shell may have gaps between its marks, so its centre is a mean and needn't be a level. Weight in a distant band can pull a mark far out, and the centre too.", "Densities of states are of both spins, and are converged to about 5%, except beside narrow peaks and in dips. Those at the Fermi level are averaged over about 0.1 eV, so beside a steep edge they take in its tail.", "The rest of the states lies in shells that aren't named, such as most elements' outer s, or in no orbital, as between the atoms. Most metals' empty p shells aren't projected on, so their neighbours' counts and shares take in part of that weight.", "The empty d shells of Ba and Sr are projected on for the shares, and not for the counts.", "The d shells of Ba and Sr are wide enough to take in part of the neighbours' states, so their weight at the Fermi level can be too high.", "These states are calculated without spin–orbit coupling, which would split Ba 5p and Pt 5d."], "structure": {"cell": {"a": 4.424, "c": 25.242}, "sites": [["Ba", "3a", 0, 0, 0], ["Sr", "3a", 0, 0, 0.1616], ["Pt", "3a", 0, 0, 0.7507], ["Ge", "3a", 0, 0, 0.4182]], "relaxed_in": "r²SCAN+rVV10", "starting_structure": "a calculated one from the Alexandria database"}, "values": {"filled_shells": {"Ba 5p": {"electrons_per_atom": 6.0, "centre_eV": -14.09, "lower_mark_eV": -14.3, "upper_mark_eV": -13.8}, "Pt 5d": {"electrons_per_atom": 9.2, "centre_eV": -3.31, "lower_mark_eV": -4.4, "upper_mark_eV": -1.9}, "Ge 4s": {"electrons_per_atom": 1.7, "centre_eV": -8.47, "lower_mark_eV": -9.4, "upper_mark_eV": -2.6}, "Ge 4p": {"electrons_per_atom": 3.6, "centre_eV": -2.53, "lower_mark_eV": -4.9, "upper_mark_eV": -0.3}}, "states_at_the_fermi_level_per_eV_per_atom": 0.46, "mean_states_per_eV_per_atom_in_ranges_from_the_fermi_level": {"−1.5 to 0 eV": 0.63, "−0.3 to 0 eV": 0.62, "0 to 0.3 eV": 0.8, "0 to 1.5 eV": 0.76}, "shares_at_the_fermi_level_percent": {"Ge 4p": 26, "Ba 5d": 23, "Sr 4d": 20, "Pt 5d": 11, "Ge 4s": 2, "the rest": 19}, "states_at_the_fermi_level_per_eV_per_atom_of_its_element": {"Ba 5d": 0.42, "Sr 4d": 0.37, "Pt 5d": 0.2, "Ge 4s": 0.029, "Ge 4p": 0.48}}, "ground_state": {"method": "r²SCAN+rVV10", "program": "our DFT code", "energy_above_hull_meV_per_atom": 101, "magnetic_order": "none"}, "notes_on_the_results": {"notes": ["Within 1.5 eV of the Fermi level the density of states, per eV and atom and averaged over about 0.1 eV, is highest (0.99) at +0.85 eV. Within 1.5 eV of the Fermi level it is lowest (0.23) at the lower end of that range."]}, "run_times": {"this_property": ["Our DFT code, r²SCAN+rVV10 single point with density of states, 2 runs (4 atoms, 9×9×9 k-mesh, 17×17×17 k-mesh for the density of states): 29 to 30 s each on 16 vCPUs (AMD EPYC).", "Of these, the runs added for the analysis of the shells (methods run: r²SCAN+rVV10) used 8.0 vCPU-minutes.", "Of these, the runs added for the analysis of the Fermi level (methods run: r²SCAN+rVV10) used 7.7 vCPU-minutes.", "A calculation may also rest on runs that weren't added for it."]}}